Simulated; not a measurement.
{"formula": "BaZnIn", "space_group": "P6_3/mmc", "property": "orbital make-up of the electronic states", "method": {"name": "r²SCAN, with Löwdin's projections of the states", "program": "our DFT code", "known_error": "In our tests on 61 crystals, our DFT code and VASP agreed within 0.05 eV on a centre and 1 point on a share nine times in ten, but another choice of orbitals often changes a share by 10 to 60% of itself, and typically moves a centre by 0.1 eV, or by 0.3 for an early metal's d and 0.7 for a metal's p."}, "notes": ["Our DFT code projects the states on free atoms' orbitals, made orthogonal by Löwdin's method, and our own script averages over energy, so counts and shares are approximate.", "A shell's centre is the mean energy of the middle 80% of its filled states, over all its element's atoms, and its marks are the means around their 10% and 90% points. Its count includes its share of the bonds, so a formally empty shell has one too.", "In our tests against measurement (in arXiv:1505.05245 and arXiv:2007.11150), r²SCAN put the d states of Zn and Cd 1.6 to 3.2 eV too high.", "Energies are from the Fermi level, and states are counted down to −17 eV. A shell may have gaps between its marks, so its centre is a mean and needn't be a level. Weight in a distant band can pull a mark far out, and the centre too.", "Densities of states are of both spins, and are converged to about 5%, except beside narrow peaks and in dips. Those at the Fermi level are averaged over about 0.1 eV, so beside a steep edge they take in its tail.", "The rest of the states lies in shells that aren't named, such as most elements' outer s, or in no orbital, as between the atoms. Most metals' empty p shells aren't projected on, so their neighbours' counts and shares take in part of that weight.", "The empty d shell of Ba is projected on for the shares, and not for the counts.", "The d shell of Ba is wide enough to take in part of the neighbours' states, so its weight at the Fermi level can be too high.", "These states are calculated without spin–orbit coupling, which would split Ba 5p and In 5p."], "structure": {"cell": {"a": 4.986, "c": 17.341}, "sites": [["Ba", "2a", 0, 0, 0], ["Ba", "2b", 0, 0, 0.25], ["Zn", "4f", "1/3", "2/3", 0.1251], ["In", "4f", "1/3", "2/3", 0.6332]], "relaxed_in": "r²SCAN", "starting_structure": "a calculated one from the Alexandria database"}, "values": {"filled_shells": {"Ba 5p": {"electrons_per_atom": 6.0, "centre_eV": -13.89, "lower_mark_eV": -14.2, "upper_mark_eV": -13.6}, "Zn 3d": {"electrons_per_atom": 10.0, "centre_eV": -7.32, "lower_mark_eV": -7.4, "upper_mark_eV": -7.3}, "In 5s": {"electrons_per_atom": 1.6, "centre_eV": -5.22, "lower_mark_eV": -7.0, "upper_mark_eV": -2.6}, "In 5p": {"electrons_per_atom": 3.2, "centre_eV": -1.45, "lower_mark_eV": -5.4, "upper_mark_eV": -0.4}}, "states_at_the_fermi_level_per_eV_per_atom": 0.25, "mean_states_per_eV_per_atom_in_ranges_from_the_fermi_level": {"−1.5 to 0 eV": 0.64, "−0.3 to 0 eV": 0.27, "0 to 0.3 eV": 0.55, "0 to 1.5 eV": 0.63}, "shares_at_the_fermi_level_percent": {"In 5p": 50, "Ba 5d": 34, "In 5s": 2, "Zn 3d": 1, "the rest": 14}, "states_at_the_fermi_level_per_eV_per_atom_of_its_element": {"Ba 5d": 0.26, "Zn 3d": 0.004, "In 5s": 0.012, "In 5p": 0.38}}, "ground_state": {"method": "r²SCAN", "program": "our DFT code", "energy_above_hull_meV_per_atom": 60, "magnetic_order": "none"}, "notes_on_the_results": {"notes": ["Within 1.5 eV of the Fermi level the density of states, per eV and atom and averaged over about 0.1 eV, is highest (1.16) at −0.45 eV. It stays above half of that from −1.23 to −0.28 eV. Within 1.5 eV of the Fermi level it is lowest (0.25) at −0.05 eV."]}, "run_times": {"this_property": ["Our DFT code, r²SCAN single point with density of states, 2 runs (12 atoms, 192 k-points, 900-point k-mesh for the density of states): 18 to 33 s each on 16 vCPUs.", "Of these, the runs added for the analysis of the shells (methods run: r²SCAN) used 4.8 vCPU-minutes.", "Of these, the runs added for the analysis of the Fermi level (methods run: r²SCAN) used 8.8 vCPU-minutes.", "A calculation may also rest on runs that weren't added for it."]}}